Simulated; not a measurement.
{"formula": "SrBi2O3(TeO3)", "space_group": "R3", "property": "lattice thermal conductivity", "of": {"temperature_K": 600}, "method": {"name": "the phonons' Boltzmann equation with three-phonon, four-phonon and isotope scattering, and wave-like tunnelling between branches, on forces from r²SCAN", "program": "The DFT code, phono3py 4.13 and FourPhonon 1.3, with our own scripts for the force constants", "known_error": "In our tests near 300 K, some in PBEsol, crystals that were too anharmonic for this method or had imaginary modes came out at 0.3 to 4 times the measured value."}, "notes": ["The crystal is taken as perfectly ordered, and any mixing of its elements on one kind of site, as in a solid solution, would usually lower the conductivity, and greatly if their masses differ widely.", "An element's sites are numbered in the order in which the structure lists them.", "Wavevectors q are in the reciprocal axes of the conventional cell.", "The vibrations are calculated without spin–orbit coupling, which can shift them with such heavy atoms.", "The remaining notes are on the crystal's structure and ground state.", "With spin–orbit coupling a gap in r²SCAN is usually too narrow, so it needn't be nearer the real one than the gap without."], "caution": "Some of these results are doubtful; see the notes after them.", "structure": {"cell": {"a": 6.226, "c": 15.644}, "sites": [["Sr", "3a", 0, 0, 0], ["Bi", "3a", 0, 0, 0.2135], ["Bi", "3a", 0, 0, 0.745], ["Te", "3a", 0, 0, 0.5321], ["O", "9b", 0.0258, 0.7615, 0.6013], ["O", "9b", 0.0917, 0.3713, 0.7925]], "relaxed_in": "r²SCAN", "starting_structure": "a calculated one from the Alexandria database"}, "values": {"conductivity_W_per_m_K": null}, "ground_state": {"method": "r²SCAN", "program": "dft", "energy_above_hull_meV_per_atom": 106, "magnetic_order": "none"}, "notes_on_the_results": {"notes": ["The conductivity isn't settled, since at 600 K the calculated widths of its phonons are on average 19.9% of their frequencies, counting none as over 100%, and we trust this perturbation theory only up to 8%. The fitted force constants give no imaginary phonon.", "The solution itself came to 1.07 W/(m K), as a mean over directions. That and the figures below may be far off, and count as no values. In our tests, crystals that were too anharmonic mostly came out at 0.4 to 0.9 times their measured conductivities, but CuI at 4 times. The force constants were fitted to the forces in 142 randomly displaced supercells, with Born charges found by perturbation theory with r²SCAN.", "By direction, the solution came to 1.22 W/(m K) in the plane of a and b, and 0.79 along c.", "The heat capacity is 2.26 MJ/(m³ K). In displacements as large as classical thermal motion's, the cubic forces are 25% of the harmonic ones. The strongest bonds set that figure, which says little of a loosely held atom. Over all the modes, most of which carry little heat, the phonons' widths are on average 19.9% of their frequencies. Four-phonon collisions make 20% of the scattering of those that carry the heat.", "Half of the heat is carried by phonons below 34 cm⁻¹, and nine tenths below 190, in a spectrum that reaches 716. Half is carried by free paths of over 3.8 nm, in modes that hold 1.0% of the heat capacity. Half is carried by phonons that are faster than 2.0 km/s, and half by those that live longer than 1.7 ps. These medians follow whichever modes still carry the heat, so more scattering can raise them.", "By frequency, in steps of 50 cm⁻¹ from zero, the shares of the heat are 69, 13, 5, 2, 1, 1, 1, 1 and 0%, with 5% above 450. By branch, counted from the lowest at each wavevector, the first 6 carry 18, 34, 24, 3, 2 and 2%, and the other 24 together 18%.", "These are the 8 modes with the largest shares of the heat on this mesh of 729 wavevectors, each with its number of equivalent wavevectors, its frequency, speed and lifetime, and their joint share: branch 2 at q = (1/9, 0, 0), ×6, 15 cm⁻¹, 2.3 km/s, 15 ps, 6.9%; branch 3 at q = (1/9, 0, 0), ×6, 25 cm⁻¹, 3.6 km/s, 5.5 ps, 6.1%; branch 3 at q = (1/9, 0, 1/3), ×6, 30 cm⁻¹, 3.2 km/s, 3.5 ps, 2.9%; branch 3 at q = (0, 1/9, 1/3), ×6, 33 cm⁻¹, 3.4 km/s, 2.8 ps, 2.5%; branch 2 at q = (1/9, 0, 1/3), ×6, 19 cm⁻¹, 2.6 km/s, 4.3 ps, 2.2%; branch 2 at q = (0, 0, 1/3), ×2, 14 cm⁻¹, 2.0 km/s, 17 ps, 2.2%; branch 1 at q = (1/9, 0, 0), ×6, 9 cm⁻¹, 1.8 km/s, 6.9 ps, 1.9%; branch 1 at q = (0, 0, 1/3), ×2, 14 cm⁻¹, 1.9 km/s, 13 ps, 1.6%. The modes nearest Γ also stand for the longer waves that the mesh misses, so their shares, and those of the lowest frequencies, depend on the mesh. The four-phonon rates are sampled at random, so the lifetime and share of a mode that is scattered mostly that way can be far off.", "It would be 10% higher without four-phonon scattering, the same with one isotope of each element, and the same by relaxation times, which treat every collision as resisting the flow. Tunnelling between modes gives 64% of it, or 0.69 W/(m K), which is left out of the shares of the heat above. Our own correction for the longest sound waves, which phono3py's mesh samples poorly, gives 5% of the conductivity. In grains of 100 nm, whose walls scatter every phonon, it is 1.04 W/(m K), or 97% as much. That includes 0.69 W/(m K) of tunnelling, which was calculated again with the walls' scattering added to the modes' widths. Of the heat in those grains, tunnelling aside, half is carried below 37 cm⁻¹ and nine tenths below 209, and the lowest three branches carry 73%. With tunnelling, the conductivity within such a grain is 1.18 W/(m K) along a, 1.18 along b and 0.77 along c. Tunnelling isn't calculated again for the mean values without four-phonon scattering and with one isotope of each element, but is held at 0.69 W/(m K).", "By the fitted force constants, the lowest optical mode at Γ is 89 cm⁻¹, moving the atoms mostly perpendicular to c, with 47% of its kinetic energy on Bi (30% on Bi2 and 17% on Bi1), 23% on Te and 22% on O (20% on O1); and the lowest mode of the waves that double the cell, at q = (0, 1/2, 1), is 29 cm⁻¹, with 34% of its kinetic energy on O (20% on O1 and 14% on O2), 31% on Bi (25% on Bi1), 20% on Te and 15% on Sr. Under 40 cm⁻¹ the fit can be off by tens of cm⁻¹, and can hide a weak instability. A mode can be low because its atoms are heavy, so these shares needn't show which atom is held most loosely.", "At 600 K its phonons are strongly damped. Heat then also shifts their frequencies, which is left out, and can change the value by a third or more.", "A separate calculation of its harmonic spectrum, by frozen waves, found no imaginary mode at its own wavevectors.", "The remaining notes are on the crystal's structure and ground state.", "Without spin–orbit coupling, a wide gap in r²SCAN of an oxide of Bi is typically within about 10% of the measured edge of absorption."]}, "run_times": {"this_property": ["Drawing of randomly displaced supercells: 2 s on 4 vCPUs (Intel Xeon).", "r²SCAN single point, 134 runs: from 6 s (30 atoms, 4 k-points) to 28 s (40 atoms, 2×2×2 k-mesh) on 4 vCPUs, summing to 36 min.", "r²SCAN single point, 12 runs (50 atoms): from 6 s (2×2×2 k-mesh) to 13 s (12 k-points) on 16 vCPUs (AMD EPYC), summing to 2.0 min.", "r²SCAN DFPT permittivity and Born charges with their ground state (10 atoms, 4×4×4 k-mesh, further k-points of its own for the field's response): 9 s on 16 vCPUs (AMD EPYC).", "phono3py and FourPhonon, phonon Boltzmann transport with three-phonon scattering and randomly sampled four-phonon processes, after a fit of force constants to given forces (10 atoms, 729 three-phonon q-points): 4.0 min on 16 vCPUs (AMD EPYC).", "Together these used 4.0 vCPU-hours."]}}